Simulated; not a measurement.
{"formula": "HfSn2", "space_group": "Fddd", "property": "relaxed structure and formation energy", "method": {"name": "r²SCAN", "program": "dft", "known_error": "On alloys and other crystals with few anions or none in our tests, it missed measured formation enthalpies by 0.05 eV per atom and volumes by 1.5% on average. Its competing phases and elements may have used any of our builds. Put on one zero, their energies agreed within 0.13 meV per atom in nine of ten, but about one magnetic run in fifty ended in another state."}, "notes": ["A learned potential took the relaxation's first steps, and DFT finished it. No distortion of lower symmetry was looked for, except any that an order of spins or orbitals brings, so the crystal may be unstable against one.", "The values with spin–orbit coupling rest on a further run, with no atom moved. All the others leave it out.", "The hull is built from a list of measured and predicted phases of these elements, in the same method. Most of those were relaxed by a learned potential and then loosely by DFT, which in a few left the potential's cell as it was.", "In our tests the cohesive energies of 22 transition metals missed by 0.4 eV per atom on average, and a compound carries its elements' errors in proportion.", "The states at the Fermi level are averaged over about 0.1 eV.", "The formation energy is relative to hcp Hf and grey Sn.", "r²SCAN puts grey tin, the reference for Sn, about 0.1 eV per atom too far below white tin, the metal (against the real difference in Mehl et al., arXiv:2010.07168). So a metal's formation energy can be about 0.1 eV too high for each Sn atom, as our fit to measured intermetallics also finds, with a wide scatter. That changes its energy above the hull only where elemental Sn is a competing phase."], "values": {"formation_energy_eV_per_atom": -0.258, "energy_above_hull_meV_per_atom": 5, "cohesive_energy_eV_per_atom": 4.55, "band_gap_eV": 0.0, "states_at_fermi_level_per_eV_per_atom": 0.35, "unenhanced_sommerfeld_coefficient_mJ_per_K2_per_mol_of_atoms": 0.82, "density_g_per_cm3": 10.3, "volume_Å3_per_atom": 22.35, "magnetic_order": "none", "formation_energy_with_spin_orbit_eV_per_atom": -0.258, "band_gap_with_spin_orbit_eV": 0.0, "states_at_fermi_level_with_spin_orbit_per_eV_per_atom": 0.34, "dimensions_of_bonding": 3, "is_polar": false, "nearest_neighbours_Å": {"Hf–Sn": 2.95}, "neighbours": {"Hf": "10 Sn (4 at 2.95, 2 at 3.17 and 4 at 3.27 Å) and 4 Hf at 3.72 Å", "Sn": "5 Hf (2 at 2.95, 1 at 3.17 and 2 at 3.27 Å) and 5 Sn (2 at 2.97, 2 at 3.23 and 1 at 3.25 Å)"}, "lowest_mixture_of_other_formulas": [{"formula": "Hf5Sn4", "space_group": "P6_3/mcm", "share_of_atoms": 0.6, "formation_energy_eV_per_atom": -0.436, "structure_is_from": "the Materials Project"}, {"formula": "Sn", "share_of_atoms": 0.4}], "energy_above_that_mixture_meV_per_atom": 3}, "structure": {"origin_choice": 2, "cell": {"a": 5.669, "b": 9.582, "c": 9.874}, "sites": [["Hf", "8a", 0.125, 0.125, 0.125], ["Sn", "16f", 0.125, 0.4554, 0.125]], "relaxed_in": "r²SCAN", "before_relaxation": {"source": "a calculated one from the Alexandria database", "space_group": "Fddd", "origin_choice": 2, "cell": {"a": 5.661, "b": 9.607, "c": 10}, "sites": [["Hf", "8a", 0.125, 0.125, 0.125], ["Sn", "16f", 0.125, 0.456, 0.125]]}}, "notes_on_the_results": {"notes": ["The crystal lies 5 meV per atom above another structure of this formula, one from the Materials Project in space group P6_222. That structure has a formation energy of −0.264 eV per atom and 22.3 Å³ per atom, and is listed with 9 atoms in its primitive cell. On its own mesh of k-points, that structure's gap is zero in r²SCAN. The Materials Project or the COD lists a sample in that space group.", "The relaxed crystal is itself among the listed phases, one built by analogy with a form of ZrSn₂.", "No lower state came from starting with parallel spins."]}, "run_times": {"relaxation_and_ground_state": ["The learned potential PET-MAD, first guess at the structure, which DFT may not use (6 atoms): 11 s on 4 vCPUs (AMD EPYC).", "r²SCAN single point, 5 runs (6 atoms): from 7 s (240 k-points, light settings) to 14 s (9×9×9 k-mesh) on 4 vCPUs (AMD EPYC), summing to 55 s.", "r²SCAN relaxation (6 atoms, 288 k-points, 5 steps): 17 s on 4 vCPUs (AMD EPYC).", "r²SCAN relaxation (6 atoms, 9×9×9 k-mesh, 4 steps): 12 s on 16 vCPUs (AMD EPYC).", "r²SCAN single point with band energies (6 atoms, 7×7×7 k-mesh, bands at 280 k-points): 11 s on 16 vCPUs (AMD EPYC).", "r²SCAN single point with density of states (6 atoms, 135 k-points, 1,080-point k-mesh for the density of states): 20 s on 4 vCPUs (AMD EPYC).", "r²SCAN+SOC single point with density of states (6 atoms, 135 k-points, 1,080-point k-mesh for the density of states): 19 s on 16 vCPUs (AMD EPYC).", "Together these used 18 vCPU-minutes."]}}